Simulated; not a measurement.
{"step": "AlH3I* + TaI4* → TaHI4* + AlH2I*", "face": "Al₃Ta(110)", "about": "Part of a network of reactions for the thermal atomic layer deposition of Al3Ta on itself. The slab was cut from the crystal at rev-vdW-DF2's lattice (a = 3.846, c = 8.550 Å), and is 8.1 Å thick, with its lowest 57% of atoms held and Al outermost. In rev-vdW-DF2 it had the lowest surface energy of 23 endings of 9 low-index faces that aren't polar, each in its smallest cell, at chemical potentials midway between those of the film's equilibria with its two neighbouring solids. In rev-vdW-DF2's tests of this slab with Cl, CO and an adatom, a finer k-mesh than the energies' moved an energy of adsorption by up to 0.01 eV (0.7%), a wider cell (where the site was the same) by 0.01 eV (0.6%), and more held layers by 0.04 eV (2.3%), where the percentages are of those energies' mean size.", "method": "Plane-wave PAW DFT in our DFT code. rev-vdW-DF2 made the structures and vibrations, from starts that learned potentials proposed, and r²SCAN+rVV10, optB88-vdW and RPBE are single points on those structures. optB88-vdW is close kin to rev-vdW-DF2, so their agreement shows little, and RPBE has no dispersion, so it binds large fragments too weakly. A star marks what is adsorbed. Each fragment is alone in its cell on a clean face, where a film that grows is crowded and rough. Energies are electronic, with no zero-point energy unless they say so. The slab is Al66Ta18, with its lowest 48 atoms held, in a cell of 1.40 nm² by 25 Å, with a dipole correction. Its k-mesh is 2×2 shifted for structures and 3×3 for energies, which are extrapolated from a Gaussian smearing of 0.2 eV. Each energy had a search for lower electronic states. rev-vdW-DF2's also tested for a magnet, and the other methods have spin only where it found one. Wavenumbers are with the slab held still, so by the reduced mass the stretch of a bond to one of its atoms is too low, by up to about half where that atom is much the lighter. Reactants and products are each at their lowest found, and apart, from runs that aren't among those timed here. Atoms count as bonded within 1.22 times the sum of their covalent radii plus 0.1 Å, and hollows of different stacking aren't told apart.", "search": "The learned potential PET-MAD began 18 scans and 40 guesses with the bonds half made, and refined the lowest, which it also tried at 24 other places. Another learned potential climbed from 32 copies of the lowest tops. DFT tried 2 of the lowest paths, and a lower one may exist. Moves between sites and conformers are taken to be faster than the step. One calculator jumped between all these structures, which is the likely cause of any warning on its trajectory's energy.", "known_errors": ["Against 15 barriers of small molecules on Ru, Rh, Ir and NiAl, derived from measurements (three are those of functionals that match molecular beams, one of them RPBE), the mean absolute error was 0.41 eV (46% of the mean size) in rev-vdW-DF2, 0.50 (55%) in r²SCAN+rVV10, 0.35 (39%) in optB88-vdW and 0.16 (18%) in RPBE. On average rev-vdW-DF2 put the 7 from the gas 0.56 eV (77%) too low, the 5 splittings on the surface 0.29 eV (31%) too low and the 3 recombinations 0.28 eV (22%) too high. In rev-vdW-DF2, 29 differences between them of over 0.2 eV (0.87 on average) were 58% off, and 86% had the right sign. So rev-vdW-DF2 missed our pass mark (0.2 eV and 25%, with differences under 50% off and 85% right in sign). RPBE met it. Trends between faces are barely tested. No measured case had a halogen, a precursor or a large ligand, or was on Mo or a silicide.", "In all 26 whole reactions that were checked against tabulated enthalpies (of metal halides, carbonyls and RuO₄), all four methods put the way from the gaseous precursor to the film too far uphill, by a mean 1.6 to 1.9 eV a molecule (47% to 57% of the mean size). Their spread doesn't show this error, and how it's shared among the steps is unknown.", "A random 162 steps were searched again on PET-MAD alone, about three times as hard and from another seed. In rev-vdW-DF2 its top was over 0.1 eV lower (about 14% of a typical barrier) in 24, and that much higher in 11. Only 10 of the lower ones were converged saddles that lead to the products, and those were at most 0.5 eV lower.", "As a test of the program alone, VASP made r²SCAN+rVV10 single points on the same structures for 1099 steps of smaller fragments without spin. Its barriers differed from our DFT code's by a mean 0.004 eV (0.6% of their mean size), and by at most 0.03."], "outcome": "The top is a saddle that was converged on DFT's forces, with a negative curvature along its mode. DFT relaxations from its two sides gave the structures before and after it. Those could stop at 0.05 eV/Å, so either may be a shelf and no true minimum.", "top_above_the_reactants_eV": {"rev-vdW-DF2": 0.89, "r²SCAN+rVV10": 0.92, "optB88-vdW": 0.87, "RPBE": 1.02, "range": "0.15 eV, 16% of their mean size (0.05 eV without RPBE)"}, "reaction_energy_eV": {"rev-vdW-DF2": -0.02, "r²SCAN+rVV10": -0.06, "optB88-vdW": -0.04, "RPBE": -0.05, "range": "0.04 eV, of values near zero (0.04 eV without RPBE)", "signs": "too near zero to tell"}, "rates": {"about": "By transition-state theory, at kT/h over the highest in free energy of the top and the two sides, with no tunnelling, diffusion or count of equivalent paths. Where two fragments meet, a constant is per site, and is to be multiplied by both coverages. The adsorbate's atoms vibrate harmonically on a rigid slab, with imaginary modes and those under 50 cm⁻¹ raised to that, which understates the entropy of what is loosely bound.", "°C": [200, 300, 400], "forward": {"rev-vdW-DF2_zero_point_change_to_the_top_eV": -0.04, "rev-vdW-DF2_prefactor_over_the_top_at_300_°C_per_s": "8.0e+12", "log10_rate_constant_per_s": {"rev-vdW-DF2": [3.7, 5.4, 6.5], "r²SCAN+rVV10": [3.4, 5.1, 6.3], "optB88-vdW": [4.0, 5.6, 6.7], "RPBE": [2.4, 4.3, 5.6], "range": [1.6, 1.3, 1.1], "range_without_RPBE": [0.6, 0.5, 0.4]}}, "backward": {"rev-vdW-DF2_zero_point_change_to_the_top_eV": -0.1, "rev-vdW-DF2_prefactor_over_the_top_at_300_°C_per_s": "6.1e+12", "log10_rate_constant_per_s": {"rev-vdW-DF2": [3.9, 5.5, 6.7], "r²SCAN+rVV10": [3.2, 4.9, 6.2], "optB88-vdW": [4.0, 5.6, 6.8], "RPBE": [2.4, 4.3, 5.6], "range": [1.6, 1.3, 1.2], "range_without_RPBE": [0.8, 0.7, 0.6]}}}, "in_rev-vdW-DF2": {"apart": {"AlH3I*": "Al to 4 Al and 1 Ta; H to 1 Al (×3); I to 1 Al", "TaI4*": "Ta to 4 Al and 1 Ta; I to 2 Al (×2); I to 1 Al (×2)", "AlH2I*": "Al to 2 Al and 1 Ta; H to 1 Al (×2)", "TaHI4*": "Ta to 3 Al and 1 Ta; H to 1 Ta; I to 1 Al (×4)"}, "along_the_path": {"before": {"eV_against_the_top_on_the_structures_mesh": -0.06, "parting_Al1–H2_Å": 1.8, "forming_H2–Ta6_Å": 3.45, "bonded": "Al to 4 Al and 1 Ta; H to 1 Al (×3); I to 1 Al (×3); Ta to 4 Al and 1 Ta; I to 2 Al"}, "top": {"eV_against_the_top_on_the_structures_mesh": 0.0, "parting_Al1–H2_Å": 2.15, "forming_H2–Ta6_Å": 3.0, "bonded": "Al to 4 Al and 1 Ta; H to 1 Al (×3); I to 1 Al (×3); Ta to 4 Al and 1 Ta; I to 2 Al"}, "after": {"eV_against_the_top_on_the_structures_mesh": -0.84, "parting_Al1–H2_Å": 3.37, "forming_H2–Ta6_Å": 1.84, "bonded": "Al to 4 Al and 1 Ta; H to 1 Al (×3); I to 1 Al (×2); Ta to 4 Al and 1 Ta; I to 2 Al (×2)"}}, "at_the_top": {"bonds_to_the_slab_Å": {"Al1–Al(s)": [2.67, 2.76, 2.85, 3.03], "Al1–Ta(s)": [2.7], "H2–Al(s)": [1.66], "H3–Al(s)": [1.86], "H4–Al(s)": [1.78], "I5–Al(s)": [2.92], "Ta6–Al(s)": [2.73, 3.0, 3.05, 3.29], "Ta6–Ta(s)": [2.85], "I7–Al(s)": [2.79], "I9–Al(s)": [2.79, 3.13], "I10–Al(s)": [2.73]}, "own_bonds_Å": {"Al1–H3": 1.75, "Al1–H4": 1.82, "Al1–I5": 2.66, "Ta6–I7": 2.99, "Ta6–I8": 2.8, "Ta6–I9": 2.99, "Ta6–I10": 2.92}, "bader_charge_e": -2.82, "bader_charges_e": {"Al1": 1.64, "I5": -0.67, "Ta6": 0.73, "I7": -0.57, "I8": -0.46, "I9": -0.56, "I10": -0.57}, "work_function_eV": {"clean": 4.01, "with_it": 4.88}, "d_band_centre_of_the_bonded_atoms_when_clean_eV": 0.47, "largest_move_of_a_slab_atom_Å": 0.24, "wavenumbers_cm-1": "278i 23 30 36 39 46 50 67 70 72 76 86 91 99 102 110 118 137 144 227 266 311 458 594 705 844 1029 1203 1286 1575", "structure_Å": "Al1 0.00 0.00 1.35; H2 1.24 -1.73 1.67; H3 -1.10 -1.28 1.78; H4 -1.14 1.37 1.73; I5 1.81 1.28 2.83; Ta6 3.28 -3.93 1.63; I7 0.69 -5.15 2.48; I8 2.80 -2.62 4.06; I9 6.05 -3.12 2.43; I10 4.30 -6.38 2.85; Ta(s) 0.22 0.11 -1.34; Al(s) -1.18 2.18 0.15; Al(s) 1.59 -1.98 0.07; Al(s) 1.60 2.22 0.07; Al(s) -1.21 -2.01 0.07; Ta(s) 2.94 -4.17 -1.20; Al(s) 4.34 -6.37 0.13; Al(s) 1.56 -6.28 0.09; Al(s) 4.29 -1.85 0.17; Al(s) 7.01 -2.02 0.05"}}, "run_times": ["a search for a fragment's poses with the learned potential PET-MAD (89 atoms): 177 s on 16 vCPUs (AMD EPYC).", "a search for a step's saddles with the learned potential PET-MAD (94 atoms): 1,456 s on 16 vCPUs (AMD EPYC).", "rev-vdW-DF2 search for a saddle and its ends in our DFT code, with the learned potential PET-MAD choosing the steps, 2 runs (94 atoms): 349 to 823 s each on 16 vCPUs (AMD EPYC, Intel Xeon).", "rev-vdW-DF2 relaxation of a slab in our DFT code (84 atoms): 35 s on 16 vCPUs (AMD EPYC).", "rev-vdW-DF2 single point on a slab in our DFT code, with a search for lower electronic states, 3 runs (84 to 94 atoms): 18 to 262 s each on 16 vCPUs (AMD EPYC).", "r²SCAN+rVV10 single point on a slab in our DFT code, with a search for lower electronic states, 2 runs (84 to 94 atoms): 126 to 177 s each on 16 vCPUs (AMD EPYC).", "optB88-vdW single point on a slab in our DFT code, with a search for lower electronic states, 2 runs (84 to 94 atoms): 29 to 73 s each on 16 vCPUs (AMD EPYC).", "RPBE single point on a slab in our DFT code, with a search for lower electronic states, 2 runs (84 to 94 atoms): 28 to 127 s each on 16 vCPUs (AMD EPYC, Intel Xeon).", "searches for saddles and their ends with a learned potential, and not DFT (94 atoms): 19 s on one shared H100.", "rev-vdW-DF2 force constants of an adsorbate by finite differences in our DFT code, 2 runs (94 atoms): 633 to 856 s each on 16 vCPUs (AMD EPYC)."]}